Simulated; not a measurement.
{"formula": "ZnInGaO4", "crystal": "ordered InGaZnO4", "space_group": "R3m", "property": "how much a point defect lowers the lattice thermal conductivity", "of": {"defect": "Hf on In's site", "site": "3a (0, 0, 0.2153)", "charge": 1, "unpaired_electrons": 0, "guest's_distance_from_that_site_in_r²SCAN_Å": 0.03, "masses_amu": {"Hf": 178.5, "In": 114.8}, "1e20_per_cm3_as_percent_of_the_atoms": 0.12}, "series": ["Defects on In's site in ordered InGaZnO4, at a charge of +1, as scatterers of heat", "Hf on In's site in ordered InGaZnO4, at each charge, as a scatterer of heat", "Hf on In's site in different crystals, at a charge of +1, as a scatterer of heat"], "method": {"programs": "VASP 6.6.1 for the forces, phono3py 4.13 for three-phonon scattering and the Boltzmann equation, FourPhonon 1.3 for four-phonon scattering, and our own scripts for the sum over the three lowest branches, isotope scattering (by Tamura's formula), relaxations, force constants and T-matrix", "steps": ["The defect's spin and starting structure were taken from a separate search of ours in VASP, among several structures. By that search's energies in r²SCAN, set against HSE06's band edges, this is its stable charge for Fermi levels from 0 to 3 eV above the valence-band top, in a gap of 3.03 eV.", "It was relaxed in r²SCAN in supercells of 63 and 175 sites, and from r²SCAN's structure in HSE06 and in PBEsol in 63, each at that method's own lattice constants, in a uniform background charge. Its distances and stretching constants are given for the large supercell in r²SCAN, and for the small one in the other two.", "In each of those, force constants were calculated for the guest and its first neighbours, and for any far-moved or spin-bearing atoms and their neighbours, by moves of ±0.02 Å, with symmetry used for equivalent atoms. In r²SCAN's small supercell that was done for the nearest 14 atoms, out to about the second neighbours, and every method takes the outer ones' part from there. HSE06 and PBEsol take the change from the small supercell to the large one from r²SCAN. Further out, to about 9 Å, the change in the force constants comes from the defect's strain and the pure crystal's third-order constants.", "Each phonon's rate of scattering is the T-matrix's, which holds to all orders for one defect in an endless crystal (after Mingo and others, 2010). It's averaged over the defect's orientations, multiplied by the concentration, and added to the phonon's other rates. A rate that is given for a frequency is a weighted mean over the phonons within about 12% of it, each scaled to it as the fourth power (or within about 20% and as the square, for the pure crystal's). So near a sharp resonance it can be far from the rate at that very frequency. Mass and bonds interfere, so their separate parts don't add up to the whole. A resonance here is a frequency at which one scattering channel's phase shift rises through an odd multiple of π/2, where that channel scatters as strongly as it can. It may be sharp or very broad, and is counted only if the shift goes on by at least 0.1π before it falls back. The shifts are found with the crystal's spectrum smoothed over about 0.2% of its highest frequency, so a resonance that needs a sharper feature of that spectrum, such as a flat band's edge, isn't counted. In 200 tests on coarser grids of frequencies and wavevectors, 96% gave the same result within 3%. In the others the lowest resonance moved by up to 60%, or was found on only one grid.", "The pure crystal was relaxed in each method, at 0 K and with no thermal expansion. HSE06's was relaxed in r²SCAN with the hybrid's change in the forces and stress added, as found in a supercell of 63 atoms.", "Its harmonic force constants come from moving each atom by ±0.02 Å, in r²SCAN in a supercell of 224 atoms. HSE06's and PBEsol's are those, plus the method's own difference from r²SCAN in 63 atoms. Each supercell has one k-point, away from Γ, and a cutoff of 420 eV. The dipoles' long-range part has VASP's Born charges in PBEsol, and the electronic permittivity in r²SCAN from our DFT code. It's multiplied by 1.07 in HSE06 and 0.89 in PBEsol, as fitted to their distant force constants.", "Its third- and fourth-order constants were fitted to the forces in small, randomly shaken supercells, in r²SCAN and in PBEsol. HSE06 has no fit of its own. It takes r²SCAN's, with the third order multiplied by 0.97, the ratio of the two methods' cubic forces in one shaken supercell.", "The conductivity is the lattice's alone, with three-phonon, four-phonon and natural isotope scattering, and is a mean over directions unless one is named. Relaxation times were summed over a mesh of 4,761 wavevectors, except in the three lowest branches, which our own script summed over 6,000 distinct ones that crowd towards Γ. There the three- and four-phonon rates are interpolated, with the three-phonon ones near Γ calculated on meshes two and four times as fine. For longer waves than were calculated, both are taken to fall as the square of the frequency. What the full solution of the Boltzmann equation adds to the relaxation times' result was taken from a mesh of 729 wavevectors, and the tunnelling between branches was added."], "known_error": "This method missed our pass mark against measurements at 300 K. For 11 impurities that give few free carriers, r²SCAN's added thermal resistivity is typically off by a factor of 1.6, either way, where the mark was 1.5. The worst three are off by 2.5 to 3, and the conductivity itself typically by 22%. Of 21 pairs of their samples that differ clearly, 15 are in the right order. A twelfth impurity gave no result. No oxide is in that check. It's much worse for dopants that give free carriers. For five in Si, 3C-SiC and GaN, the measured added resistivity is typically four times r²SCAN's, and can be far more, probably because the carriers' own scattering is left out. So these values aren't those of a crystal with that many free carriers. The change in the force constants is cut off beyond the nearest atoms, in every method alike. Against r²SCAN's own forces for a frozen sound wave, on ten dopants, that put the bonds' part of the scattering off by about 10% in the middle of the acoustic band, and by a typical factor of 1.5 (2.7 at worst) at the lowest frequencies tested, either way. Against published calculations of 12 defects, r²SCAN's added resistivity is within 40% for nine. For three shallow dopants it's about two to four times smaller than theirs, which we haven't explained."}, "results": {"r²SCAN": {"mean_conductivity_at_300_K_without_free_carriers_W_per_m_K": {"pure": 24.6, "1e17 per cm³": 24.6, "1e18 per cm³": 24.6, "1e19 per cm³": 24.2, "1e20 per cm³": 22.0, "1e21 per cm³": 15.5}, "defects_per_cm3_that_lower_it_by": {"a tenth": 9.3e+19, "half": "over 1e21"}, "with_1e20_defects_per_cm3": {"fall_at_300_K_percent": 11, "added_thermal_resistivity_at_300_K_m_K_per_kW": 4.8, "conductivity_at_300_K_with_part_of_the_scattering_W_per_m_K": {"the change of mass alone": 23.1, "the change of the bonds alone": 23.3}, "other_conductivities_W_per_m_K": {"across c, at 300 K": {"pure": 27.8, "with_defects": 24.7}, "along c, at 300 K": {"pure": 18.2, "with_defects": 16.7}, "at 200 K": {"pure": 43.5, "with_defects": 36.7}, "at 400 K": {"pure": 17.2, "with_defects": 15.8}, "at 600 K": {"pure": 10.6, "with_defects": 10.1}, "with boundaries that limit free paths to 20 nm, at 300 K": {"pure": 5.76, "with_defects": 5.34}, "with boundaries that limit free paths to 100 nm, at 300 K": {"pure": 10.4, "with_defects": 9.27}, "with boundaries that limit free paths to 1000 nm, at 300 K": {"pure": 17.0, "with_defects": 14.8}}, "below_which_half_of_the_heat_is_carried_by_relaxation_times_at_300_K": {"frequency_THz": {"pure": 1.7}, "free_path_nm": {"pure": 180}}, "mean_scattering_rates_of_phonons_at_300_K_per_ns": {"0.5 THz": {"by_the_defects": 0.009, "by_their_mass_alone": 0.005, "by_their_bonds_alone": 0.0038, "in_the_pure_crystal": 1.8}, "1 THz": {"by_the_defects": 0.21, "by_their_mass_alone": 0.088, "by_their_bonds_alone": 0.061, "in_the_pure_crystal": 8.0}, "1.5 THz": {"by_the_defects": 11, "by_their_mass_alone": 0.58, "by_their_bonds_alone": 14, "in_the_pure_crystal": 21}, "2 THz": {"by_the_defects": 2.1, "by_their_mass_alone": 4.1, "by_their_bonds_alone": 1.1, "in_the_pure_crystal": 37}, "3 THz": {"by_the_defects": 42, "by_their_mass_alone": 13, "by_their_bonds_alone": 31, "in_the_pure_crystal": 130}, "4 THz": {"by_the_defects": 49, "by_their_mass_alone": 26, "by_their_bonds_alone": 33, "in_the_pure_crystal": 170}}}, "lowest_resonance": {"frequency_THz": 1.4}, "the_guest's_neighbours": [{"to": "6 O", "distance_Å": 2.1, "stretching_constant_eV_per_Å2": 4.9}], "In's_neighbours_in_the_pure_crystal": [{"to": "6 O", "distance_Å": 2.19, "stretching_constant_eV_per_Å2": 4.3}], "principal_stiffnesses_against_moving_that_atom_alone_eV_per_Å2": {"Hf": [11.8, 22.6, 22.6], "In in the pure crystal": [10.3, 19.5, 19.5]}}, "HSE06": {"mean_conductivity_at_300_K_without_free_carriers_W_per_m_K": {"pure": 25.5, "1e17 per cm³": 25.5, "1e18 per cm³": 25.4, "1e19 per cm³": 25.0, "1e20 per cm³": 22.7, "1e21 per cm³": 15.8}, "defects_per_cm3_that_lower_it_by": {"a tenth": 9e+19, "half": "over 1e21"}, "with_1e20_defects_per_cm3": {"fall_at_300_K_percent": 11, "added_thermal_resistivity_at_300_K_m_K_per_kW": 4.7, "conductivity_at_300_K_with_part_of_the_scattering_W_per_m_K": {"the change of mass alone": 23.8, "the change of the bonds alone": 24.0}, "other_conductivities_W_per_m_K": {"across c, at 300 K": {"pure": 28.7, "with_defects": 25.4}, "along c, at 300 K": {"pure": 19.1, "with_defects": 17.5}, "at 200 K": {"pure": 44.8, "with_defects": 37.6}, "at 400 K": {"pure": 17.8, "with_defects": 16.3}, "at 600 K": {"pure": 11.0, "with_defects": 10.4}, "with boundaries that limit free paths to 20 nm, at 300 K": {"pure": 5.88, "with_defects": 5.42}, "with boundaries that limit free paths to 100 nm, at 300 K": {"pure": 10.7, "with_defects": 9.42}, "with boundaries that limit free paths to 1000 nm, at 300 K": {"pure": 17.4, "with_defects": 15.1}}, "below_which_half_of_the_heat_is_carried_by_relaxation_times_at_300_K": {"frequency_THz": {"pure": 1.7}, "free_path_nm": {"pure": 180}}, "mean_scattering_rates_of_phonons_at_300_K_per_ns": {"0.5 THz": {"by_the_defects": 0.0087, "by_their_mass_alone": 0.0047, "by_their_bonds_alone": 0.0039, "in_the_pure_crystal": 1.7}, "1 THz": {"by_the_defects": 0.16, "by_their_mass_alone": 0.083, "by_their_bonds_alone": 0.058, "in_the_pure_crystal": 8.2}, "1.5 THz": {"by_the_defects": 31, "by_their_mass_alone": 0.55, "by_their_bonds_alone": 0.4, "in_the_pure_crystal": 20}, "2 THz": {"by_the_defects": 2.8, "by_their_mass_alone": 3.3, "by_their_bonds_alone": 8.4, "in_the_pure_crystal": 35}, "3 THz": {"by_the_defects": 50, "by_their_mass_alone": 14, "by_their_bonds_alone": 41, "in_the_pure_crystal": 120}, "4 THz": {"by_the_defects": 52, "by_their_mass_alone": 26, "by_their_bonds_alone": 35, "in_the_pure_crystal": 170}}}, "lowest_resonance": {"frequency_THz": 1.5}, "the_guest's_neighbours": [{"to": "6 O", "distance_Å": 2.1, "stretching_constant_eV_per_Å2": 4.6}], "In's_neighbours_in_the_pure_crystal": [{"to": "6 O", "distance_Å": 2.19, "stretching_constant_eV_per_Å2": 4.1}], "principal_stiffnesses_against_moving_that_atom_alone_eV_per_Å2": {"Hf": [12.2, 23.0, 23.0], "In in the pure crystal": [10.3, 19.5, 19.5]}}, "PBEsol": {"no_result": "Set in the endless crystal, the defect's force constants in PBEsol leave one distortion unstable, though the supercell showed no clear instability. So it lies too near an instability for harmonic scattering rates."}}, "agreement": "At 300 K, 1e20 of these defects per cm³ lower the mean conductivity by 11% in r²SCAN and 11% in HSE06. So the methods agree closely on the added resistivity, whose largest value is 1.00 times the smallest. Beside that of the In that it replaces, the guest's mean stiffness is 16% higher in r²SCAN and 18% higher in HSE06. In r²SCAN and HSE06 the changes of mass and of the bonds scatter about equally. The lowest resonance is at 1.4 THz in r²SCAN and 1.5 THz in HSE06.", "structure": {"host": {"cell_in_Å": {"r²SCAN": {"a": 3.317, "c": 25.809}, "HSE06": {"a": 3.313, "c": 25.837}, "PBEsol": {"a": 3.317, "c": 25.791}}, "sites_in_r²SCAN": [["Zn", "3a", 0.0, 0.0, -0.0004], ["In", "3a", 0.0, 0.0, 0.2153], ["Ga", "3a", 0.0, 0.0, 0.4313], ["O", "3a", 0.0, 0.0, 0.0973], ["O", "3a", 0.0, 0.0, 0.3548], ["O", "3a", 0.0, 0.0, 0.507], ["O", "3a", 0.0, 0.0, 0.9232]], "starting_structure": "a calculated one from the Materials Project"}, "the_guest's_place_in_r²SCAN_as_fractions_of_the_cell": [0.0, 0.0, 0.214], "nearby_atoms_in_r²SCAN_in_Å_from_the_guest_with_x_along_a_and_y_in_the_plane_of_a_and_b": [["Hf", 0.0, 0.0, 0.0], ["O", -1.56, 0.9, 1.08], ["O", 0.0, -1.8, 1.08], ["O", 1.56, 0.9, 1.08], ["O", -1.6, -0.92, -1.02], ["O", 0.0, 1.84, -1.02], ["O", 1.6, -0.92, -1.02], ["O", 0.0, 0.0, -2.97], ["In", 1.67, -2.89, 0.04], ["In", 1.67, 2.89, 0.04], ["In", -1.67, 2.89, 0.04], ["In", 3.33, 0.0, 0.04], ["In", -3.33, 0.0, 0.04], ["In", -1.67, -2.89, 0.04]]}, "notes": {"on all the methods": ["These values are for this defect alone, spread at random, with no clusters or precipitates. The higher concentrations may be far more than the crystal can dissolve.", "A charged defect comes with free carriers or with other defects that balance its charge, and their own scattering is left out, as is any heat that carriers conduct. For a shallow dopant, the free carriers can scatter more than the dopant does.", "The charge's pull on the ions is included only within the supercell. In 16 tests in r²SCAN, carrying it on to 11 Å by Coulomb's law typically raised the added resistivity by about 10% (from −4 to +21%), so it's probably a little low here, unless other charges screen that pull. The rates at the lowest frequencies typically rose by half, and at most nearly threefold, while some others fell. In 56 more tests it moved the lowest resonance by over 10% in about a tenth, and at most by a factor of two.", "Spin–orbit coupling is left out.", "In r²SCAN, the added resistivity at 1e20 per cm³ changes by 0.1% without the finest mesh of wavevectors, by relaxation times, and by 2.7% if the second neighbours' own force constants come from the strain alone.", "The real material's atoms are disordered, which scatters phonons strongly. This ordered model conducts much better, so a defect lowers its conductivity by a larger share.", "The pure crystal's own force constants and scattering rates were calculated once beforehand, in 1,491 core-hours, which the runs below leave out.", "VASP prints its BRMIX warning once in a charged cell's first, rough run, since that starts from neutral atoms' density. That one is harmless."]}, "run_times": ["r²SCAN relaxation in VASP (63 atoms): 1,342 s on 16 vCPUs (AMD EPYC).", "r²SCAN force constants in VASP (63 atoms): 3,973 s on 16 vCPUs (AMD EPYC).", "the change in the force constants, and the supercell's stability, 4 runs: 1 to 2 s each on 4 vCPUs (AMD EPYC, Intel Xeon).", "r²SCAN relaxation in VASP (175 atoms): 2,657 s on 32 vCPUs (AMD EPYC).", "r²SCAN force constants in VASP, 3 runs (175 atoms): 1,926 to 4,449 s each on 32 vCPUs (AMD EPYC, Intel Xeon).", "the T-matrix, and the Boltzmann equation in phono3py, 2 runs: 243 to 490 s each on 16 vCPUs (AMD EPYC).", "the scattering's phase shifts, for any resonances, 2 runs: 74 to 78 s each on 16 vCPUs (Intel Xeon).", "HSE06 relaxation in VASP (63 atoms): 921 s on 16 vCPUs (AMD EPYC).", "HSE06 force constants in VASP, 3 runs (63 atoms): 1,930 to 2,570 s each on 16 vCPUs (AMD EPYC).", "PBEsol relaxation in VASP (63 atoms): 503 s on 16 vCPUs (AMD EPYC).", "PBEsol force constants in VASP (63 atoms): 1,717 s on 16 vCPUs (AMD EPYC).", "the T-matrix, and the Boltzmann equation in phono3py, with no result: 27 s on 16 vCPUs (Intel Xeon)."]}